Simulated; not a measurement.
{"formula": "Fe5Rh6Cu", "space_group": "Cmmm", "property": "orbital make-up of the electronic states", "method": {"name": "r²SCAN, with Löwdin's projections of the states", "program": "our DFT code", "known_error": "In our tests on 61 crystals, our DFT code and VASP agreed within 0.05 eV on a centre and 1 point on a share nine times in ten, but another choice of orbitals often changes a share by 10 to 60% of itself, and typically moves a centre by 0.1 eV, or by 0.3 for an early metal's d and 0.7 for a metal's p."}, "notes": ["Our DFT code projects the states on free atoms' orbitals, made orthogonal by Löwdin's method, and our own script averages over energy, so counts and shares are approximate.", "A shell's centre is the mean energy of the middle 80% of its filled states, over all its element's atoms, and its marks are the means around their 10% and 90% points. Its count includes its share of the bonds, so a formally empty shell has one too.", "Energies are from the Fermi level, and states are counted down to −12 eV. A shell may have gaps between its marks, so its centre is a mean and needn't be a level. Weight in a distant band can pull a mark far out, and the centre too.", "Densities of states are of both spins, and are converged to about 5%, except beside narrow peaks and in dips. Those at the Fermi level are averaged over about 0.1 eV, so beside a steep edge they take in its tail.", "The rest of the states lies in shells that aren't named, such as most elements' outer s, or in no orbital, as between the atoms. Most metals' empty p shells aren't projected on, so their neighbours' counts and shares take in part of that weight.", "The remaining notes are on the crystal's structure and ground state.", "r²SCAN can give a metal moments that are too large, or that the real one lacks, and can choose the wrong order."], "caution": "The crystal's structure or ground state is in some doubt; see the notes after the results.", "structure": {"cell": {"a": 4.226, "b": 12.66, "c": 5.969}, "sites": [["Fe", "2a", 0, 0, 0], ["Fe", "4i", 0, 0.3326, 0], ["Fe", "4j", 0, 0.3381, 0.5], ["Rh", "4l", 0, 0.5, 0.2446], ["Rh", "8n", 0, 0.1692, 0.2495], ["Cu", "2d", 0, 0, 0.5]], "relaxed_in": "r²SCAN", "starting_structure": "a calculated one from the Alexandria database"}, "values": {"filled_shells": {"Fe 3d": {"electrons_per_atom": 6.4, "centre_eV": -4.0, "lower_mark_eV": -5.8, "upper_mark_eV": -1.6}, "Rh 4d": {"electrons_per_atom": 8.4, "centre_eV": -3.04, "lower_mark_eV": -5.4, "upper_mark_eV": -1.2}, "Cu 3d": {"electrons_per_atom": 9.7, "centre_eV": -2.45, "lower_mark_eV": -4.1, "upper_mark_eV": -1.0}}, "states_at_the_fermi_level_per_eV_per_atom": 0.18, "mean_states_per_eV_per_atom_in_ranges_from_the_fermi_level": {"−1.5 to 0 eV": 0.85, "−0.3 to 0 eV": 0.13, "0 to 0.3 eV": 0.5, "0 to 1.5 eV": 1.06}, "shares_at_the_fermi_level_percent": {"Fe 3d": 47, "Rh 4d": 22, "Cu 3d": 3, "the rest": 29}, "states_at_the_fermi_level_per_eV_per_atom_of_its_element": {"Fe 3d": 0.2, "Rh 4d": 0.079, "Cu 3d": 0.066}}, "ground_state": {"method": "r²SCAN", "program": "our DFT code", "energy_above_hull_meV_per_atom": 0, "magnetic_order": "ferromagnetic"}, "notes_on_the_results": {"notes": ["Within 1.5 eV of the Fermi level the density of states, per eV and atom and averaged over about 0.1 eV, is highest (1.63) at −1.25 eV. Within 1.5 eV of the Fermi level it is lowest (0.12) at −0.15 eV.", "The remaining notes are on the crystal's structure and ground state.", "The ground state leaves out spin–orbit coupling, which is strong on Rh, and can change or remove the moments, and with them the order and any gap."]}, "run_times": {"this_property": ["Our DFT code, r²SCAN single point with density of states (12 atoms, 486 k-points, 2,816-point k-mesh for the density of states, spin-polarised): 1.8 min on 16 vCPUs (AMD EPYC)."]}}